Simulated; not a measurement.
{"reaction": "[Ge(H₂O)₄]²⁺ + H₂PO₄⁻ ⇌ [Ge(H₂PO₄)(H₂O)₂]⁺ + 2 H₂O", "what": "Binding of H₂PO₄⁻, to give Ge(II) with 1 × phosphate, at a net charge of +1", "ligand": {"name": "phosphate", "as_a_neutral_molecule": "H₃PO₄", "SMILES_without_its_movable_protons,_and_with_its_donors_numbered": "[O-:1]P([O-:2])([O-:3])=[O:4]"}, "about": "An equilibrium in water at 25 °C and infinite dilution, of the sort that decides what wet etches, cleans and polishes dissolve and keep in solution. A complex here has one central atom, and is given in its lowest form found, with whatever number of bound waters that has. Ions and ligands are crossed to fill series, so many of these species would really precipitate, polymerise or react further, or form too slowly to be seen, and none of that is considered.", "series": ["Binding of H₂PO₄⁻, to give M(II) with 1 × phosphate, at a net charge of +1", "Binding of L, with a charge of −1, to give Ge(II) with 1 × L, at a net charge of +1", "Binding of H₂PO₄⁻, to give Ge(II) with n × phosphate, at a net charge of +2 − n"], "method": {"solvent": "There are two models of the water, both inside a continuum. The fuller one gives each solute 12 explicit outer waters, beyond any that are bound to its centre. The other has no outer waters. The continuum has no hydrogen bonds, and hydrates small or highly charged ions too weakly, so without outer waters a reaction that neutralises charge is often too favourable by many powers of ten.", "structures": "The learned potential OrbMol-v2, with a cheap continuum and corrections from DFT, searched the number of bound waters, the donors, the protons' places, the shape and the conformation. The lowest forms were then relaxed in B3LYP-D4 by PySCF, in C-PCM water with SMD's radii, with def2-SVP on H to F, def2-TZVP on heavier atoms (less the main groups' f functions), and diffuse functions on N, chalcogens and halogens. They were ranked by their free energy in ωB97M-V, the main method, less 8 kJ/mol for each bound water, which is our estimate of its gain from outer waters. The lowest was given outer waters, as were any close second and any likely form with one or two more bound waters, which may last only among outer ones. The lowest of those was then taken, by that method and the potential's vibrations, or by DFT's own where those were in doubt. It's used in every method. The model with no outer waters uses the form from which that cluster was begun, which needn't be its own lowest. Except under its clusters, a species is described below as it is with no outer waters.", "outer_waters": "The learned potential searched about 250 arrangements of the outer waters on that form, and B3LYP-D4 relaxed the whole of the likeliest cluster in which the solute keeps its protons and ligands. Its vibrations are from one-sided differences of DFT's forces, less the potential's estimate of their anharmonic error. A solute X has the chemical potential of X(H₂O)₁₂, less that of (H₂O)₁₂ at a twelfth of the liquid's concentration. One minimum so stands for the liquid's many arrangements. Bound waters may come off as it relaxes, which leaves more than 12 outer ones, and those further ones are subtracted at water's own chemical potential. The solute's conformation isn't searched again among the waters, so it may keep an inner hydrogen bond that they would really open. A free ligand, or an ion with only water's ligands, usually has the mean of two or three independent searches. Any CCSD(T) value with outer waters is ωB97M-V's, plus what CCSD(T) changes in the reaction without them, in which each proton is for this counted as H₃O⁺ less H₂O. There is none if a species has another form among the waters.", "free_energies": "All methods share the terms for nuclear motion: a rigid rotor with B3LYP-D4's unscaled harmonic vibrations, from differences of its forces, with Grimme's free-rotor entropy for modes under about 100 cm⁻¹. Small imaginary wavenumbers, which waters' nearly free turns often give, count as real. The terms include the spin's multiplicity and the symmetry number, which for a complex and its clusters is that of its donors on the nearest ideal polyhedron, halved if it's chiral and its ligand isn't. A linear complex has the whole molecule's, if that is larger. Other forms, conformers and orbital degeneracy aren't counted. Solutes are at 1 mol/L, and water is the pure liquid.", "energies": "Final energies are single points by PySCF, in the def2-TZVPD basis with density fitting, in SMD's continuum of water at 25 °C, with SMD18's radii for Br and I and at least 2 Å for each metal. Elements past Kr have def2's scalar-relativistic core potentials, and there is no other relativity, no spin–orbit coupling and no counterpoise correction. The second continuum is C-PCM, with 1.2 times the van der Waals radii (1.32 Å for H, and at least 2.4 Å for metals) and no surface tensions. The values in a vacuum are on the same structures. There most ions with two or more negative charges don't bind their last electrons, which only the basis holds in. CCSD(T) is a composite estimate of its basis limit in a vacuum, with ωB97M-V's solvation energy added: Hartree–Fock in quadruple zeta, MP2's correlation extrapolated from triple and quadruple zeta (both by PySCF), and Psi4's DLPNO-CCSD(T) less its local MP2 in triple zeta, with its normal cut-offs, but for a tight one on pairs and looser ones on triples. The bases are jun-cc-pV(n+d)Z for H, B to F and Al to Cl, cc-pwCVnZ for the d block, and aug-cc-pwCVnZ less its highest diffuse shell for the heavier p block, with core potentials from Cu on. The d block's outer cores and the heavier p block's d shells are correlated, and other cores are frozen. On 14 small reactions of ours, the local approximation was 0.014 eV (0.6% of their mean size) from canonical CCSD(T) on average, and at most 0.04 eV (3%), and bound every complex a little too weakly.", "water": "With outer waters, a water molecule's chemical potential is the step from (H₂O)₁₂ to (H₂O)₁₃, by the means of about 16 searches of each. Without them, it's that of one molecule in the continuum, at 55.34 mol/L.", "properties": "Charges, spins and Wiberg's bond orders are of ωB97M-V's orbitals in SMD, in intrinsic atomic orbitals that are built on the free atoms' Hartree–Fock orbitals. The frontier levels are that calculation's too, where the lowest empty one is often a diffuse state, and the dipole is about the centre of mass.", "tests": "Of 464 species that were searched again with twice the starts, 13 came out over 14 kJ/mol lower with outer waters, which is 2.5 powers of ten in a constant, and 13 as much higher. The largest fall was 25 kJ/mol. Of 925 searches of outer waters on ions that had several, 1 ended over 25 kJ/mol above their middle one, or the lower of two. Such a stray is left out, but wouldn't be noticed in a complex with a ligand, which nearly always has only one. In 189 reactions with no outer waters, ωB97M-V/def2-QZVPPD was 2.9 kJ/mol from the main method on average (4.2% of their free energies' mean size). In 189 reactions with no outer waters, ωB97M-V by Psi4 was 0.9 kJ/mol from the main method on average (1.3% of their free energies' mean size).", "runs": "The runs below include those on rival forms, whose warnings needn't apply to the forms that are used."}, "results": [{"model": "with 12 outer waters", "equation": "[Ge(H₂O)₄]²⁺ + H₂PO₄⁻ ⇌ [Ge(H₂PO₄)(H₂O)₂]⁺ + 2 H₂O", "known_error": "Against 553 binding constants that were measured, or follow from measured constants, ωB97M-V's values with 12 outer waters were 2.5 powers of ten off on average (50% of their mean size), with a mean error of +1.8. The other methods' average misses were: PBE0-D3(BJ) 3.3, r²SCAN-D4 2.9, CCSD(T) 2.5 (on 131). Between like-charged cases that differ only in the ion or the ligand, the 2741 changes were off by 67% of their measured mean size, and 92% of the 1754 of a power of ten or more had the right sign. Within one oxidation state, the 2708 changes were off by 67% of their measured mean size, and 92% of the 1736 of a power of ten or more had the right sign. The check of ωB97M-V, whose marks were 2 powers of ten, 50% and 85%, was missed. For the 270 with a ligand that we class, like this one, as binding by one donor, the mean error was +0.3, with a standard deviation of 1.9. For the 137 with this case's charges, the mean error was +1.3, with a standard deviation of 2.0. For the 30 with this ligand, the mean error was −0.5, with a standard deviation of 2.0. Too few have this ion to give an error for those.", "scatter": "Independent searches of one solute's outer waters scatter by about 6 kJ/mol, which here is a standard deviation of about 1.4 in the value.", "log₁₀ K of binding": {"ωB97M-V": 3.9, "PBE0-D3(BJ)": 5.1, "r²SCAN-D4": 4.1}, "agreement": "The 3 methods agree in sign, and span 1.2, or 31% of ωB97M-V's value. They share the structures and the model of the water, whose errors aren't in that spread."}, {"model": "with no outer waters", "equation": "[Ge(H₂O)₄]²⁺ + H₂PO₄⁻ ⇌ [Ge(H₂PO₄)(H₂O)₃]⁺ + H₂O", "known_error": "Against 553 binding constants that were measured, or follow from measured constants, ωB97M-V's values with no outer waters were 9.3 powers of ten off on average (185% of their mean size), with a mean error of +9.3. The other methods' average misses were: PBE0-D3(BJ) 10.0, r²SCAN-D4 10.1, LC-ωPBE-D3(BJ) 10.4, CCSD(T) 9.1 (on 188). Between like-charged cases that differ only in the ion or the ligand, the 2741 changes were off by 121% of their measured mean size, and 93% of the 1754 of a power of ten or more had the right sign. Within one oxidation state, the 2708 changes were off by 120% of their measured mean size, and 93% of the 1736 of a power of ten or more had the right sign. The check of ωB97M-V, whose marks were 2 powers of ten, 50% and 85%, was missed. For the 270 with a ligand that we class, like this one, as binding by one donor, the mean error was +6.9, with a standard deviation of 5.1. For the 137 with this case's charges, the mean error was +7.7, with a standard deviation of 4.2. For the 30 with this ligand, the mean error was +6.5, with a standard deviation of 3.8. Too few have this ion to give an error for those.", "log₁₀ K of binding": {"ωB97M-V": 12.3, "PBE0-D3(BJ)": 13.4, "r²SCAN-D4": 13.3, "LC-ωPBE-D3(BJ)": 13.3, "CCSD(T)": 12.9}, "agreement": "The 5 methods agree in sign, and span 1.1, or 9% of ωB97M-V's value. They share the structures and the model of the water, whose errors aren't in that spread.", "in_another_continuum": {"ωB97M-V in C-PCM": 19.8}}], "free_energy's_parts_kJ_per_mol": {"ωB97M-V energy in a vacuum": -1009.2, "ωB97M-V SMD solvation": 912.7, "B3LYP-D4 nuclear motion, with spin and symmetry": 26.4, "total with no outer waters": -70.2, "ωB97M-V change to the model with outer waters": 47.9, "total with 12 outer waters": -22.2}, "species": [{"species": "[Ge(H₂O)₄]²⁺", "spin": "singlet", "coordination_number": 4, "shape": "distorted seesaw", "bonds_to_the_centre": [{"donor": "H₂O", "B3LYP-D4_lengths_Å": [2.044, 2.076, 2.271, 2.273], "ωB97M-V_bond_orders": [0.49, 0.47, 0.32, 0.33]}], "ωB97M-V_charges_e": {"Ge": 1.07, "H₂O, on average": 0.23}, "most_positive_proton": {"on": "O", "ωB97M-V_charge_e": 0.459, "B3LYP-D4_bond_length_Å": 0.976}, "ωB97M-V_levels_eV": {"highest filled": -10.765, "lowest empty": 0.534}, "ωB97M-V_dipole_D": 6.5, "ωB97M-V_SMD_solvation_energy_kJ_per_mol": -983.4, "CCSD_T1_diagnostic": 0.0112, "B3LYP-D4_zero_point_energy_kJ_per_mol": 257.7, "symmetry_number": 2, "searched": {"relaxations by the learned potential": 264, "constitutions ranked by DFT": 8, "forms that DFT began to relax": 6}, "other_forms": [{"form": "[Ge(H₂O)₅]²⁺", "spin": "singlet", "shape": "square pyramidal", "donors": {"H₂O": 5}, "free_energy_above_it_with_no_outer_waters_kJ_per_mol": {"ωB97M-V": 10.6, "PBE0-D3(BJ)": 9.4, "r²SCAN-D4": 7.6, "LC-ωPBE-D3(BJ)": 15.4}}, {"form": "[Ge(H₂O)₃]²⁺", "spin": "singlet", "shape": "trigonal pyramidal", "donors": {"H₂O": 3}, "free_energy_above_it_with_no_outer_waters_kJ_per_mol": {"ωB97M-V": 7.1, "PBE0-D3(BJ)": 8.3, "r²SCAN-D4": 10.9, "LC-ωPBE-D3(BJ)": 2.9}}], "its_clusters_with_outer_waters": [{"hydrogen_bonds_given_to_the_outer_waters": 8, "hydrogen_bonds_taken_from_them": 2, "ωB97M-V_charge_on_them_e": 0.69, "B3LYP-D4_bonds_to_the_centre_Å": {"H₂O": [2.003, 2.029, 2.2, 2.402]}, "ωB97M-V_chemical_potential_less_that_with_no_outer_waters_kJ_per_mol": -45.5}, {"its_form_in_this_cluster": {"form": "[Ge(H₂O)₃]²⁺", "spin": "singlet", "shape": "trigonal pyramidal", "donors": {"H₂O": 3}}, "hydrogen_bonds_given_to_the_outer_waters": 6, "hydrogen_bonds_taken_from_them": 0, "ωB97M-V_charge_on_them_e": 0.71, "B3LYP-D4_bonds_to_the_centre_Å": {"H₂O": [1.958, 1.982, 1.991]}, "ωB97M-V_chemical_potential_less_that_with_no_outer_waters_kJ_per_mol": -56.8}]}, {"species": "H₂PO₄⁻", "spin": "singlet", "the_ligands'_movable_protons_are_on": {"phosphoryl O": 2}, "most_positive_proton": {"on": "O", "ωB97M-V_charge_e": 0.425, "B3LYP-D4_bond_length_Å": 0.972}, "ωB97M-V_most_negative_donor's_charge_e": -1.15, "ωB97M-V_levels_eV": {"highest filled": -10.237, "lowest empty": 0.925}, "ωB97M-V_dipole_D": 7.3, "ωB97M-V_SMD_solvation_energy_kJ_per_mol": -314.3, "CCSD_T1_diagnostic": 0.0139, "B3LYP-D4_zero_point_energy_kJ_per_mol": 95.9, "symmetry_number": 1, "searched": {"relaxations by the learned potential": 176, "constitutions ranked by DFT": 1, "forms that DFT began to relax": 2}, "its_clusters_with_outer_waters": [{"hydrogen_bonds_given_to_the_outer_waters": 2, "hydrogen_bonds_taken_from_them": 7, "ωB97M-V_charge_on_them_e": -0.21, "ωB97M-V_chemical_potential_less_that_with_no_outer_waters_kJ_per_mol": -25.5}, {"hydrogen_bonds_given_to_the_outer_waters": 2, "hydrogen_bonds_taken_from_them": 8, "ωB97M-V_charge_on_them_e": -0.24, "ωB97M-V_chemical_potential_less_that_with_no_outer_waters_kJ_per_mol": -30.9}, {"hydrogen_bonds_given_to_the_outer_waters": 2, "hydrogen_bonds_taken_from_them": 6, "ωB97M-V_charge_on_them_e": -0.21, "ωB97M-V_chemical_potential_less_that_with_no_outer_waters_kJ_per_mol": -27.9}]}, {"species": "[Ge(H₂PO₄)(H₂O)₃]⁺", "spin": "singlet", "coordination_number": 4, "shape": "seesaw", "opposite_each_other": ["H₂O and H₂O"], "bonds_to_the_centre": [{"donor": "phosphoryl O of H₂PO₄", "B3LYP-D4_lengths_Å": [1.91], "ωB97M-V_bond_orders": [0.65]}, {"donor": "H₂O", "B3LYP-D4_lengths_Å": [2.081, 2.163, 2.687], "ωB97M-V_bond_orders": [0.48, 0.39, 0.14]}], "ωB97M-V_charges_e": {"Ge": 1.01, "H₂PO₄": -0.57, "H₂O, on average": 0.19}, "the_ligands'_movable_protons_are_on": {"phosphoryl O": 2}, "most_positive_proton": {"on": "O", "ωB97M-V_charge_e": 0.448, "B3LYP-D4_bond_length_Å": 0.975}, "ωB97M-V_levels_eV": {"highest filled": -10.488, "lowest empty": 0.689}, "ωB97M-V_dipole_D": 11.08, "ωB97M-V_SMD_solvation_energy_kJ_per_mol": -354.3, "CCSD_T1_diagnostic": 0.0128, "B3LYP-D4_zero_point_energy_kJ_per_mol": 296.7, "symmetry_number": 1, "searched": {"relaxations by the learned potential": 220, "constitutions ranked by DFT": 18, "forms that DFT began to relax": 9}, "other_forms": [{"form": "[Ge(H₃PO₄)(OH)(H₂O)]⁺", "spin": "singlet", "shape": "trigonal pyramidal", "donors": {"phosphoryl O of H₃PO₄": 1, "OH": 1, "H₂O": 1}, "the_ligands'_movable_protons_are_on": {"phosphoryl O": 3}, "free_energy_above_it_with_no_outer_waters_kJ_per_mol": {"ωB97M-V": -4.0, "PBE0-D3(BJ)": -5.0, "r²SCAN-D4": -5.9, "LC-ωPBE-D3(BJ)": -8.5}}, {"form": "[Ge(H₂PO₄)(H₂O)₂]⁺", "spin": "singlet", "shape": "trigonal pyramidal", "donors": {"phosphoryl O of H₂PO₄": 1, "H₂O": 2}, "the_ligands'_movable_protons_are_on": {"phosphoryl O": 2}, "free_energy_above_it_with_no_outer_waters_kJ_per_mol": {"ωB97M-V": 8.6, "PBE0-D3(BJ)": 10.9, "r²SCAN-D4": 14.1, "LC-ωPBE-D3(BJ)": 7.7}}], "B3LYP-D4_harmonic_wavenumbers_cm⁻¹": "50 72 84 96 153 168 180 187 209 231 246 264 271 319 340 356 385 393 408 422 476 486 501 543 658 727 777 870 926 962 992 1009 1175 1200 1570 1573 1590 2996 3215 3699 3728 3742 3746 3781 3826", "B3LYP-D4_atoms_Å": "Ge 0.000 0.000 0.000; O -1.638 -0.501 0.846; P -2.811 -1.401 0.368; O -4.054 -1.161 1.304; O -3.192 -1.133 -1.048; O -2.385 -2.894 0.654; O -0.913 1.960 -0.071; O -0.861 -0.268 -1.876; O 0.137 -2.675 -0.207; H -0.385 -0.901 -2.442; H 0.865 -3.017 0.339; H -0.452 2.613 -0.628; H 0.330 -2.979 -1.110; H -1.848 1.978 -0.345; H -3.929 -1.370 2.247; H -1.809 -0.604 -1.781; H -1.441 -3.049 0.366", "its_clusters_with_outer_waters": [{"its_form_in_this_cluster": {"form": "[Ge(H₂PO₄)(H₂O)₂]⁺", "spin": "singlet", "shape": "trigonal pyramidal", "donors": {"phosphoryl O of H₂PO₄": 1, "H₂O": 2}, "the_ligands'_movable_protons_are_on": {"phosphoryl O": 2}}, "hydrogen_bonds_given_to_the_outer_waters": 5, "hydrogen_bonds_taken_from_them": 4, "ωB97M-V_charge_on_them_e": 0.46, "B3LYP-D4_bonds_to_the_centre_Å": {"phosphoryl O of H₂PO₄": [1.936], "H₂O": [1.978, 2.055]}, "ωB97M-V_chemical_potential_less_that_with_no_outer_waters_kJ_per_mol": -40.3}], "the_first_cluster's_B3LYP-D4_atoms_Å": "Ge 0.000 0.000 0.000; O -1.115 -1.210 1.021; P -2.009 -2.449 0.688; O -3.171 -2.486 1.721; O -2.463 -2.390 -0.751; O -1.219 -3.757 0.999; O -1.502 1.284 -0.093; O -0.666 -0.812 -1.767; O 0.172 -4.792 -0.850; H -0.046 -1.490 -2.195; H -0.432 -5.359 -1.392; H -1.447 1.973 -0.840; H 0.466 -4.100 -1.482; H -2.477 0.971 -0.108; H -3.660 -1.585 1.920; H -1.480 -1.362 -1.535; H -0.649 -4.155 0.226; O 0.503 -2.847 -2.869; H -0.375 -3.142 -3.229; H 1.119 -2.815 -3.617; O -4.277 -0.277 2.260; H -4.291 0.203 1.395; H -3.516 0.115 2.750; O -1.578 0.791 -3.870; H -0.900 0.872 -4.559; H -1.164 0.247 -3.163; O -4.650 -1.217 -1.888; H -4.325 -1.166 -2.814; H -3.951 -1.739 -1.433; O -4.036 0.821 -0.222; H -4.274 1.710 -0.586; H -4.298 0.150 -0.907; O -1.646 2.927 -2.095; H -1.609 2.294 -2.850; H -0.944 3.607 -2.249; O 0.274 4.846 -2.413; H 0.232 5.307 -3.266; H 1.176 4.491 -2.373; O -1.611 -6.113 -2.478; H -1.212 -6.692 -3.145; H -1.871 -5.301 -2.964; O -1.826 0.309 3.382; H -1.465 -0.232 2.652; H -1.460 1.195 3.237; O -2.102 -3.495 -3.281; H -2.563 -2.807 -3.812; H -2.283 -3.236 -2.352; O -3.379 -1.266 -4.398; H -3.819 -1.202 -5.259; H -2.767 -0.494 -4.347; O -4.250 3.344 -1.255; H -3.345 3.308 -1.647; H -4.847 3.491 -2.003"}], "run_times": ["a search by a learned potential (OrbMol-v2, with a cheap continuum), with single points by B3LYP-D4 in C-PCM water in PySCF, 3 runs (3 to 16 atoms): 18 to 63 s each on 8 vCPUs (AMD EPYC, Intel Xeon).", "relaxation of the likeliest forms by B3LYP-D4 in C-PCM water, in PySCF, 3 runs (14 to 17 atoms): 71 to 396 s each on 8 vCPUs (AMD EPYC).", "a search by a learned potential (OrbMol-v2, with a cheap continuum), with single points and forces by B3LYP-D4 in C-PCM water in PySCF (16 atoms): 80 s on 8 vCPUs (AMD EPYC).", "relaxation of the likeliest forms by B3LYP-D4 in C-PCM water, in PySCF, 2 runs (3 to 7 atoms): 17 to 50 s each on 4 vCPUs (AMD EPYC).", "vibrations by B3LYP-D4 in C-PCM water, in PySCF, 4 runs (3 to 13 atoms): 5 to 278 s each on 4 vCPUs (AMD EPYC, Intel Xeon).", "def2-TZVPD single points in PySCF, in four functionals in SMD water, and in ωB97M-V also in C-PCM and a vacuum, 12 runs (3 to 17 atoms): 11 to 453 s each on 4 vCPUs (AMD EPYC, Intel Xeon).", "vibrations by B3LYP-D4 in C-PCM water, in PySCF, 5 runs (14 to 17 atoms): 143 to 327 s each on 16 vCPUs (AMD EPYC, Intel Xeon).", "a search of outer waters by a learned potential (OrbMol-v2, with a cheap continuum), 9 runs (43 to 53 atoms): 599 to 1,031 s each on 32 vCPUs (AMD EPYC, Intel Xeon).", "relaxation with outer waters by B3LYP-D4 in C-PCM water, in PySCF, 9 runs (43 to 53 atoms): 320 to 1,671 s each on 16 vCPUs (AMD EPYC, Intel Xeon).", "def2-TZVPD single points in PySCF, in three functionals in SMD water, 8 runs (43 to 52 atoms): 411 to 1,489 s each on 16 vCPUs (AMD EPYC, Intel Xeon).", "vibrations with outer waters by B3LYP-D4 in C-PCM water, in PySCF, 9 runs (43 to 53 atoms): 926 to 3,277 s each on 32 vCPUs (AMD EPYC, Intel Xeon).", "a search by a learned potential (OrbMol-v2, with a cheap continuum), with single points and forces by B3LYP-D4 in C-PCM water in PySCF (20 atoms): 273 s on 16 vCPUs (AMD EPYC).", "def2-TZVPD single points in PySCF, in three functionals in SMD water (53 atoms): 788 s on 32 vCPUs (AMD EPYC)."]}